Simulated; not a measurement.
{"material": "Si₀.₃₇₅Ge₀.₆₂₅/Si₀.₈₇₅Sn₀.₁₂₅ on Si₀.₈₇₅Sn₀.₁₂₅(001)", "family": "junctions of silicon, germanium and tin", "design": {"substrate": "Si0.875Sn0.125", "face": "001", "first": "Si0.375Ge0.625", "second": "Si0.875Sn0.125"}, "junction": "Si₀.₃₇₅Ge₀.₆₂₅/Si₀.₈₇₅Sn₀.₁₂₅ on Si₀.₈₇₅Sn₀.₁₂₅(001)", "substrate": "Si0.875Sn0.125", "face": "001", "method": "VASP. Each layer is strained to the substrate's lattice and relaxed in r²SCAN+rVV10. Its band edges are HSE06's, plus the shift that spin–orbit coupling gives the valence edge in r²SCAN. A superlattice of the two, relaxed in r²SCAN, lines them up. An alloy's conduction edge is the centre of its lowest unfolded valley. Its valence edge comes from the centre of its cell's three top levels, split again by the standard three-band formula, with its parents' calculated splitting under this strain and the cell's own strength of spin–orbit coupling.", "check_against_measurements": {"summary": "Against 19 measured junctions on (001), the barrier for holes missed by 0.10 eV on average, which passed narrowly. Most were measured by only one laboratory each, 17 have pure silicon as one side, and only three differ in tin, by up to 10%. The four barriers for electrons all join silicon to alloys with at most 35% germanium, so those in germanium-rich or tin alloys are unchecked, as are junctions of germanium with its tin alloys, the (110) face and the gaps.", "properties": {"barrier for holes": {"bar": "met", "least_change_taken_as_resolved": "0.2 eV"}, "barrier for electrons": {"bar": "missed, with only four measured junctions against the six needed, though those were 0.05 eV off on average", "least_change_taken_as_resolved": "0.2 eV"}}}, "limits": "The atoms are at rest and the interfaces abrupt. Each layer is taken as coherent and uniform, whether or not it could be grown so. This method's gaps are mostly too small, by up to about 0.3 eV in cubic III–V compounds, 0.5 in cubic II–VI ones and 0.9 in ZnO, so it can close a narrow gap that is really open. Against the centre of the top levels in cells of 256 atoms, in r²SCAN without spin–orbit coupling, an alloy's valence edge was mostly within 0.04 eV, but up to 0.12 too low in alloys of very unlike anions, whose highest, partly localised level lay up to 0.18 above it. The small cell also mixes the valleys, so the conduction edge can lie 0.3 eV above the cell's lowest level, and is then uncertain by about 0.1.", "definition": "A barrier is the step in energy that a carrier meets in passing from the first layer into the second, as the mean of the superlattice's two interfaces. For electrons it is the second layer's conduction edge less the first's, and for holes the first layer's valence edge less the second's.", "barriers_eV": {"HSE06": {"electrons": -0.279, "holes": 0.17}, "HSE06 with spin–orbit coupling": {"electrons": -0.279, "holes": 0.172}}, "alignment_as_calculated": "of type II, with electrons in the second layer and holes in the first, whose edges lie 0.66 eV apart, though its smaller barrier is near enough to zero for the method's error to change the type", "first_layer": {"material": "Si0.375Ge0.625", "cell": "one special quasirandom structure of 32 atoms", "unstrained_a_by_Vegards_law_A": 5.568, "mean_strain_in_plane_percent": 0.02, "strain_along_growth_axis_percent": -0.23, "mean_tensile_stress_in_plane_GPa": 0.3, "mean_bond_lengths_A": {"Ge–Ge": 2.439, "Si–Ge": 2.398, "Si–Si": 2.366}, "band_gap_eV": {"HSE06": 1.005, "HSE06 with spin–orbit coupling": 0.936}, "HSE06_valleys_above_conduction_edge_eV": {"Δ": [0.06, 0.06, 0.0], "X": [0.17, 0.17, 0.1], "L": [0.3, 0.26, 0.29, 0.31], "Γ": [1.1]}, "splitting_of_top_two_valence_bands_from_its_parents_under_this_strain_eV": 0.002, "small_cells_own_highest_level_above_the_valence_edge_eV": 0.005, "structure_before_relaxing": {"cell_A": [[7.876, 0.0, 0.0], [0.0, 7.876, 0.0], [0.0, 0.0, 11.134]], "symbols": ["Si", "Ge", "Ge", "Ge", "Ge", "Ge", "Si", "Ge", "Si", "Ge", "Si", "Ge", "Ge", "Ge", "Ge", "Ge", "Si", "Si", "Si", "Ge", "Ge", "Ge", "Ge", "Si", "Si", "Ge", "Ge", "Si", "Ge", "Si", "Ge", "Si"], "positions_A": [[0.0, 0.0, 0.696], [1.969, 0.0, 2.088], [1.969, 1.969, 3.479], [0.0, 1.969, 4.871], [0.0, 0.0, 6.263], [1.969, 0.0, 7.655], [1.969, 1.969, 9.046], [0.0, 1.969, 10.438], [0.0, 3.938, 0.696], [1.969, 3.938, 2.088], [1.969, 5.907, 3.479], [0.0, 5.907, 4.871], [0.0, 3.938, 6.263], [1.969, 3.938, 7.655], [1.969, 5.907, 9.046], [0.0, 5.907, 10.438], [3.938, 0.0, 0.696], [5.907, 0.0, 2.088], [5.907, 1.969, 3.479], [3.938, 1.969, 4.871], [3.938, 0.0, 6.263], [5.907, 0.0, 7.655], [5.907, 1.969, 9.046], [3.938, 1.969, 10.438], [3.938, 3.938, 0.696], [5.907, 3.938, 2.088], [5.907, 5.907, 3.479], [3.938, 5.907, 4.871], [3.938, 3.938, 6.263], [5.907, 3.938, 7.655], [5.907, 5.907, 9.046], [3.938, 5.907, 10.438]]}, "structure_after_relaxing": {"cell_A": [[7.876, 0.0, 0.0], [0.0, 7.876, 0.0], [0.0, 0.0, 11.11]], "symbols": ["Si", "Ge", "Ge", "Ge", "Ge", "Ge", "Si", "Ge", "Si", "Ge", "Si", "Ge", "Ge", "Ge", "Ge", "Ge", "Si", "Si", "Si", "Ge", "Ge", "Ge", "Ge", "Si", "Si", "Ge", "Ge", "Si", "Ge", "Si", "Ge", "Si"], "positions_A": [[-0.025, 0.001, 0.721], [1.981, -0.031, 2.056], [1.973, 1.973, 3.449], [-0.035, 1.969, 4.828], [0.004, 0.003, 6.257], [1.982, 0.027, 7.673], [2.0, 1.966, 9.072], [0.023, 1.97, 10.443], [0.003, 3.938, 0.707], [1.981, 3.969, 2.055], [1.999, 5.903, 3.47], [0.024, 5.906, 4.834], [-0.027, 3.934, 6.274], [1.982, 3.911, 7.672], [1.995, 5.91, 9.08], [-0.013, 5.907, 10.467], [3.963, 0.004, 0.673], [5.896, 0.025, 2.05], [5.902, 1.944, 3.421], [3.972, 1.969, 4.827], [3.933, -0.024, 6.219], [5.893, -0.008, 7.65], [5.876, 1.997, 9.043], [3.917, 1.97, 10.442], [3.934, 3.935, 0.658], [5.895, 3.911, 2.049], [5.877, 5.933, 3.443], [3.917, 5.906, 4.832], [3.965, 3.961, 6.237], [5.894, 3.946, 7.649], [5.878, 5.878, 9.05], [3.949, 5.906, 10.464]]}}, "second_layer": {"material": "Si0.875Sn0.125", "cell": "one special quasirandom structure of 32 atoms", "unstrained_a_by_Vegards_law_A": 5.569, "mean_strain_in_plane_percent": 0.0, "strain_along_growth_axis_percent": -0.12, "mean_tensile_stress_in_plane_GPa": 0.1, "mean_bond_lengths_A": {"Si–Si": 2.373, "Si–Sn": 2.535, "Sn–Sn": 2.692}, "band_gap_eV": {"HSE06": 0.895, "HSE06 with spin–orbit coupling": 0.829}, "HSE06_valleys_above_conduction_edge_eV": {"Δ": [0.08, 0.08, 0.0], "X": [0.12, 0.17, 0.04], "L": [0.83, 0.81, 0.83, 0.81], "Γ": [1.79]}, "splitting_of_top_two_valence_bands_from_its_parents_under_this_strain_eV": 0.0, "small_cells_own_highest_level_above_the_valence_edge_eV": 0.069, "structure_before_relaxing": {"cell_A": [[7.876, 0.0, 0.0], [0.0, 7.876, 0.0], [0.0, 0.0, 11.138]], "symbols": ["Si", "Si", "Si", "Si", "Si", "Si", "Si", "Si", "Si", "Si", "Si", "Si", "Si", "Si", "Si", "Si", "Si", "Si", "Si", "Sn", "Si", "Sn", "Si", "Sn", "Si", "Si", "Si", "Si", "Si", "Si", "Sn", "Si"], "positions_A": [[0.0, 0.0, 0.696], [1.969, 0.0, 2.088], [1.969, 1.969, 3.481], [0.0, 1.969, 4.873], [0.0, 0.0, 6.265], [1.969, 0.0, 7.657], [1.969, 1.969, 9.05], [0.0, 1.969, 10.442], [0.0, 3.938, 0.696], [1.969, 3.938, 2.088], [1.969, 5.907, 3.481], [0.0, 5.907, 4.873], [0.0, 3.938, 6.265], [1.969, 3.938, 7.657], [1.969, 5.907, 9.05], [0.0, 5.907, 10.442], [3.938, 0.0, 0.696], [5.907, 0.0, 2.088], [5.907, 1.969, 3.481], [3.938, 1.969, 4.873], [3.938, 0.0, 6.265], [5.907, 0.0, 7.657], [5.907, 1.969, 9.05], [3.938, 1.969, 10.442], [3.938, 3.938, 0.696], [5.907, 3.938, 2.088], [5.907, 5.907, 3.481], [3.938, 5.907, 4.873], [3.938, 3.938, 6.265], [5.907, 3.938, 7.657], [5.907, 5.907, 9.05], [3.938, 5.907, 10.442]]}, "structure_after_relaxing": {"cell_A": [[7.876, 0.0, 0.0], [0.0, 7.876, 0.0], [0.0, 0.0, 11.125]], "symbols": ["Si", "Si", "Si", "Si", "Si", "Si", "Si", "Si", "Si", "Si", "Si", "Si", "Si", "Si", "Si", "Si", "Si", "Si", "Si", "Sn", "Si", "Sn", "Si", "Sn", "Si", "Si", "Si", "Si", "Si", "Si", "Sn", "Si"], "positions_A": [[0.022, 0.003, 0.696], [1.932, -0.017, 2.114], [1.854, 1.983, 3.356], [0.039, 1.984, 4.807], [0.132, -0.009, 6.1], [1.917, -0.041, 7.644], [1.859, 1.967, 8.934], [0.03, 1.996, 10.441], [0.042, 3.948, 0.719], [1.933, 3.95, 2.113], [1.948, 5.882, 3.476], [0.022, 5.887, 4.832], [0.027, 3.945, 6.2], [1.934, 3.971, 7.651], [1.939, 5.903, 9.075], [0.132, 5.9, 10.556], [3.918, -0.085, 0.824], [5.945, -0.038, 2.087], [6.023, 1.966, 3.381], [3.905, 1.98, 4.818], [3.791, -0.115, 6.234], [5.939, 0.066, 7.547], [6.033, 2.096, 9.026], [3.924, 1.988, 10.444], [3.903, 4.029, 0.847], [5.947, 3.973, 2.09], [5.929, 5.905, 3.504], [3.915, 5.876, 4.847], [3.923, 4.028, 6.332], [5.951, 3.887, 7.551], [5.909, 5.806, 9.185], [3.789, 5.896, 10.572]]}}, "superlattice_before_relaxing": {"cell_A": [[7.876, 0.0, 0.0], [0.0, 7.876, 0.0], [0.0, 0.0, 33.353]], "symbols": ["Si", "Ge", "Ge", "Ge", "Ge", "Ge", "Si", "Ge", "Si", "Ge", "Si", "Ge", "Ge", "Ge", "Ge", "Ge", "Si", "Si", "Si", "Ge", "Ge", "Ge", "Ge", "Si", "Si", "Ge", "Ge", "Si", "Ge", "Si", "Ge", "Si", "Si", "Ge", "Ge", "Ge", "Si", "Ge", "Si", "Ge", "Si", "Si", "Si", "Ge", "Si", "Ge", "Ge", "Si", "Si", "Si", "Si", "Si", "Si", "Si", "Si", "Si", "Si", "Si", "Si", "Si", "Si", "Si", "Si", "Si", "Si", "Si", "Si", "Sn", "Si", "Sn", "Si", "Sn", "Si", "Si", "Si", "Si", "Si", "Si", "Sn", "Si", "Si", "Si", "Si", "Si", "Si", "Si", "Si", "Si", "Si", "Si", "Si", "Sn", "Si", "Si", "Si", "Si"], "positions_A": [[7.851, 0.001, 0.721], [1.981, 7.845, 2.056], [1.973, 1.973, 3.449], [7.84, 1.969, 4.828], [0.004, 0.003, 6.257], [1.982, 0.027, 7.673], [2.0, 1.966, 9.072], [0.023, 1.97, 10.443], [0.003, 3.938, 0.707], [1.981, 3.969, 2.055], [1.999, 5.903, 3.47], [0.024, 5.906, 4.834], [7.849, 3.934, 6.274], [1.982, 3.911, 7.672], [1.995, 5.91, 9.08], [7.862, 5.907, 10.467], [3.963, 0.004, 0.673], [5.896, 0.025, 2.05], [5.902, 1.944, 3.421], [3.972, 1.969, 4.827], [3.933, 7.852, 6.219], [5.893, 7.868, 7.65], [5.876, 1.997, 9.043], [3.917, 1.97, 10.442], [3.934, 3.935, 0.658], [5.895, 3.911, 2.049], [5.877, 5.933, 3.443], [3.917, 5.906, 4.832], [3.965, 3.961, 6.237], [5.894, 3.946, 7.649], [5.878, 5.878, 9.05], [3.949, 5.906, 10.464], [7.851, 0.001, 11.831], [1.981, 7.845, 13.166], [1.973, 1.973, 14.559], [7.84, 1.969, 15.938], [0.003, 3.938, 11.817], [1.981, 3.969, 13.166], [1.999, 5.903, 14.58], [0.024, 5.906, 15.944], [3.963, 0.004, 11.783], [5.896, 0.025, 13.16], [5.902, 1.944, 14.531], [3.972, 1.969, 15.937], [3.934, 3.935, 11.769], [5.895, 3.911, 13.16], [5.877, 5.933, 14.553], [3.917, 5.906, 15.942], [0.022, 0.003, 17.361], [1.932, 7.859, 18.779], [1.854, 1.983, 20.022], [0.039, 1.984, 21.472], [0.132, 7.867, 22.765], [1.917, 7.835, 24.309], [1.859, 1.967, 25.6], [0.03, 1.996, 27.106], [0.042, 3.948, 17.384], [1.933, 3.95, 18.778], [1.948, 5.882, 20.142], [0.022, 5.887, 21.498], [0.027, 3.945, 22.865], [1.934, 3.971, 24.316], [1.939, 5.903, 25.74], [0.132, 5.9, 27.221], [3.918, 7.791, 17.489], [5.945, 7.838, 18.753], [6.023, 1.966, 20.047], [3.905, 1.98, 21.483], [3.791, 7.761, 22.9], [5.939, 0.066, 24.212], [6.033, 2.096, 25.691], [3.924, 1.988, 27.109], [3.903, 4.029, 17.513], [5.947, 3.973, 18.755], [5.929, 5.905, 20.169], [3.915, 5.876, 21.512], [3.923, 4.028, 22.998], [5.951, 3.887, 24.216], [5.909, 5.806, 25.851], [3.789, 5.896, 27.237], [0.022, 0.003, 28.486], [1.932, 7.859, 29.904], [1.854, 1.983, 31.147], [0.039, 1.984, 32.598], [0.042, 3.948, 28.509], [1.933, 3.95, 29.903], [1.948, 5.882, 31.267], [0.022, 5.887, 32.623], [3.918, 7.791, 28.614], [5.945, 7.838, 29.878], [6.023, 1.966, 31.172], [3.905, 1.98, 32.608], [3.903, 4.029, 28.638], [5.947, 3.973, 29.88], [5.929, 5.905, 31.295], [3.915, 5.876, 32.638]]}, "superlattice_after_relaxing": {"cell_A": [[7.876, 0.0, 0.0], [0.0, 7.876, 0.0], [0.0, 0.0, 33.353]], "symbols": ["Si", "Ge", "Ge", "Ge", "Ge", "Ge", "Si", "Ge", "Si", "Ge", "Si", "Ge", "Ge", "Ge", "Ge", "Ge", "Si", "Si", "Si", "Ge", "Ge", "Ge", "Ge", "Si", "Si", "Ge", "Ge", "Si", "Ge", "Si", "Ge", "Si", "Si", "Ge", "Ge", "Ge", "Si", "Ge", "Si", "Ge", "Si", "Si", "Si", "Ge", "Si", "Ge", "Ge", "Si", "Si", "Si", "Si", "Si", "Si", "Si", "Si", "Si", "Si", "Si", "Si", "Si", "Si", "Si", "Si", "Si", "Si", "Si", "Si", "Sn", "Si", "Sn", "Si", "Sn", "Si", "Si", "Si", "Si", "Si", "Si", "Sn", "Si", "Si", "Si", "Si", "Si", "Si", "Si", "Si", "Si", "Si", "Si", "Si", "Sn", "Si", "Si", "Si", "Si"], "positions_A": [[7.836, -0.002, 0.641], [1.948, 7.825, 2.036], [1.97, 1.982, 3.404], [7.842, 1.974, 4.81], [0.007, 0.021, 6.276], [1.988, 0.034, 7.695], [2.004, 1.967, 9.104], [0.025, 1.97, 10.481], [-0.013, 3.949, 0.603], [1.949, 3.998, 2.014], [1.962, 5.902, 3.476], [0.031, 5.905, 4.888], [7.851, 3.92, 6.297], [1.987, 3.905, 7.694], [1.996, 5.909, 9.106], [7.863, 5.903, 10.506], [3.972, -0.122, 0.727], [5.921, -0.006, 2.05], [5.904, 1.95, 3.385], [3.97, 1.973, 4.802], [3.93, 7.855, 6.215], [5.889, 7.872, 7.666], [5.872, 1.997, 9.074], [3.916, 1.97, 10.478], [3.946, 4.068, 0.685], [5.922, 3.95, 2.035], [5.916, 5.934, 3.476], [3.912, 5.904, 4.818], [3.962, 3.96, 6.236], [5.889, 3.94, 7.667], [5.878, 5.877, 9.075], [3.949, 5.903, 10.501], [7.853, 0.001, 11.876], [1.988, 7.846, 13.216], [1.976, 1.959, 14.638], [7.837, 1.951, 16.032], [0.007, 3.934, 11.871], [1.988, 3.961, 13.232], [2.013, 5.908, 14.636], [0.01, 5.912, 15.959], [3.964, 0.007, 11.821], [5.892, 0.03, 13.202], [5.902, 1.932, 14.602], [3.979, 1.951, 16.039], [3.933, 3.928, 11.815], [5.891, 3.899, 13.214], [5.864, 5.936, 14.585], [3.933, 5.911, 16.026], [-0.006, -0.048, 17.392], [1.956, 7.837, 18.723], [1.858, 1.993, 19.935], [0.06, 1.986, 21.428], [0.144, 7.86, 22.72], [1.916, 7.833, 24.284], [1.856, 1.968, 25.574], [0.037, 2.003, 27.088], [-0.022, 3.97, 17.357], [1.955, 3.961, 18.654], [1.979, 5.863, 20.083], [0.033, 5.877, 21.438], [0.035, 3.945, 22.829], [1.933, 3.971, 24.294], [1.939, 5.902, 25.719], [0.14, 5.897, 27.21], [3.949, 7.84, 17.415], [5.926, 7.837, 18.757], [6.024, 1.962, 20.04], [3.888, 1.984, 21.445], [3.785, 7.764, 22.873], [5.946, 0.066, 24.181], [6.036, 2.098, 25.672], [3.917, 1.996, 27.092], [3.964, 3.96, 17.382], [5.926, 3.961, 18.748], [5.902, 5.897, 20.153], [3.91, 5.867, 21.502], [3.92, 4.019, 22.98], [5.957, 3.886, 24.189], [5.909, 5.803, 25.837], [3.78, 5.892, 27.228], [0.027, 0.01, 28.462], [1.924, 7.875, 29.899], [1.848, 1.956, 31.215], [-0.024, 1.963, 32.62], [0.059, 3.947, 28.511], [1.925, 3.95, 29.965], [1.936, 5.931, 31.297], [-0.019, 5.923, 32.642], [3.908, 7.796, 28.597], [5.947, 7.846, 29.839], [6.02, 1.971, 31.127], [3.955, 1.961, 32.624], [3.881, 4.029, 28.646], [5.948, 3.979, 29.849], [5.939, 5.916, 31.248], [3.954, 5.925, 32.603]]}, "run_times": ["r²SCAN+rVV10 relaxation of a strained layer in VASP, 2 runs (32 atoms): 1,195 to 1,502 s each on 16 vCPUs (AMD EPYC, Intel Xeon).", "r²SCAN and HSE06 levels of a strained layer in VASP, 2 runs (32 atoms): 831 to 2,205 s each on 16 vCPUs (AMD EPYC, Intel Xeon).", "r²SCAN levels of a strained layer, without and with spin–orbit coupling, in VASP, 2 runs (32 atoms): 352 to 872 s each on 16 vCPUs (AMD EPYC).", "r²SCAN relaxation of the superlattice in VASP (96 atoms): 721 s on 60 vCPUs (AMD EPYC)."]}